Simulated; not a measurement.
{"formula": "C14H11ClN4O2S", "space_group": "P-1", "property": "spin–orbit splittings at the band edges", "method": {"name": "r²SCAN with spin–orbit coupling", "program": "dft", "known_error": "In our tests on 11 semiconductors with no atom heavier than tellurium, r²SCAN's split-off energies were typically 5% under the measured ones (in Carrier and Wei, arXiv:cond-mat/0403409), while its gaps are usually too narrow, and its spin splittings have had only one test against measurement (Sakano et al., arXiv:1205.3005)."}, "notes": ["The bands, and so the gap, were made self-consistent with spin–orbit coupling, with no atom moved.", "The crystal has an inversion, which with time reversal keeps every level twofold, so no band's spins are split.", "Coordinates of k are in the reciprocal axes of the conventional cell.", "The remaining notes are on the crystal's structure and ground state.", "In a crystal of molecules, the gap in r²SCAN+rVV10 was typically 35 to 45% narrower than by G₀W₀ in our tests."], "structure": {"cell": {"a": 7.63, "b": 9.041, "c": 11.112, "alpha": 98.13, "beta": 94.86, "gamma": 115.12}, "sites": [["C", "2i", 0.0477, 0.0287, 0.2821], ["C", "2i", 0.0843, 0.2685, 0.431], ["C", "2i", 0.1123, 0.8101, 0.5614], ["C", "2i", 0.1484, 0.051, 0.7085], ["C", "2i", 0.1505, 0.5558, 0.8627], ["C", "2i", 0.165, 0.1881, 0.3522], ["C", "2i", 0.1515, 0.7075, 0.8601], ["C", "2i", 0.2324, 0.9721, 0.6302], ["C", "2i", 0.2302, 0.5248, 0.9707], ["C", "2i", 0.2348, 0.8355, 0.9651], ["C", "2i", 0.3061, 0.3561, 0.0772], ["C", "2i", 0.3089, 0.6553, 0.0772], ["C", "2i", 0.3128, 0.8115, 0.0723], ["C", "2i", 0.3766, 0.4837, 0.1856], ["H", "2i", 0.1097, 0.967, 0.2205], ["H", "2i", 0.0924, 0.729, 0.776], ["H", "2i", 0.1776, 0.7471, 0.5035], ["H", "2i", 0.1751, 0.393, 0.4842], ["H", "2i", 0.2382, 0.1747, 0.763], ["H", "2i", 0.2368, 0.9551, 0.9598], ["H", "2i", 0.3129, 0.2391, 0.079], ["H", "2i", 0.3777, 0.9104, 0.1531], ["H", "2i", 0.5094, 0.161, 0.6787], ["H", "2i", 0.4906, 0.9807, 0.5894], ["H", "2i", 0.484, 0.5603, 0.3701], ["O", "2i", 0.4552, 0.1862, 0.249], ["O", "2i", 0.4704, 0.6559, 0.5367], ["N", "2i", 0.2345, 0.3769, 0.9732], ["N", "2i", 0.3795, 0.6297, 0.1844], ["N", "2i", 0.4246, 0.0517, 0.619], ["N", "2i", 0.4531, 0.4655, 0.2973], ["S", "2i", 0.4124, 0.2877, 0.3421], ["Cl", "2i", 0.0539, 0.4016, 0.7316]], "relaxed_in": "r²SCAN+rVV10", "starting_structure": "a measured one from the Crystallography Open Database"}, "values": {"r²SCAN_gap_without_the_coupling_eV": 2.17, "r²SCAN_gap_with_the_coupling_eV": 2.17, "valence_top_at": "near k = (0.29, −0.04, 0.17)", "conduction_bottom_at": "zone-boundary point k = (0.5, −0.5, 0)", "valence_spin_splitting_meV": 0, "valence_spin_splitting_coefficient_α_eV_Å": 0, "conduction_spin_splitting_meV": 0, "conduction_spin_splitting_coefficient_α_eV_Å": 0}, "ground_state": {"method": "r²SCAN+rVV10", "program": "dft", "energy_above_hull_meV_per_atom": 272, "magnetic_order": "none"}, "notes_on_the_results": {"notes": ["Without the coupling, neither edge is a threefold level that lies clear of the other bands, so no split-off energy is given.", "The remaining notes are on the crystal's structure and ground state.", "Its volume ends 6% smaller than in the measured structure from which it began. The calculation leaves out thermal and zero-point expansion."]}, "run_times": {"this_property": ["r²SCAN single point, 2 runs (66 atoms): 5 s (18 k-points) and 12 s (60 k-points) on 16 vCPUs (AMD EPYC).", "r²SCAN single point with band energies, 2 runs (66 atoms, 18 k-points): 14 s (bands at 60 k-points) and 16 s (bands at 78 k-points) on 16 vCPUs (AMD EPYC).", "r²SCAN+SOC single point with band energies (66 atoms, 18 k-points, with a search for the band edges over many further k-points): 41 s on 16 vCPUs (Intel Xeon).", "Together these used 23 vCPU-minutes."]}}